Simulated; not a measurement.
{"formula": "NiCo3Se8", "space_group": "C2/m", "property": "one free layer's structure and bands, and the energy to peel it off the crystal", "method": {"name": "r²SCAN+rVV10", "program": "dft", "known_error": "In our tests its exfoliation energies lay within the wide scatter of measurements for three crystals and 35% under the one measurement for a fourth, and of gapless layers only graphene has been compared, whose work function it put 0.3 eV too low."}, "notes": ["Energies are for each Å² that the layer has in the crystal.", "The layer's values leave out spin–orbit coupling.", "The shortest contact between the crystal's layers is Se–Se.", "The layer was relaxed with about 14 Å of vacuum between its images, keeping its symmetry, and wasn't tested for distortions or unstable vibrations. Its cell is converged to about 0.3% by its stress, with any steps made between relaxations in fixed cells.", "The space group and the ground state are the bulk crystal's, as are the sizes of the errors in the later notes, though their warnings about the method hold for the layer too."], "caution": "Some of these results are doubtful; see the notes after them.", "structure": {"free_layer": {"layer_group_in_its_standard_setting": "p-3m1", "cell": {"a": 6.676, "b": 6.676, "gamma": 120.0}, "columns": ["element", "x", "y", "height_Å"], "atoms": [["Ni", 0.0, 0.0, 0.0], ["Co", 0.0, 0.5, 0.0], ["Co", 0.5, 0.0, 0.0], ["Co", 0.5, 0.5, 0.0], ["Se", 0.6667, 0.3333, -1.369], ["Se", 0.1677, 0.3355, -1.357], ["Se", 0.1677, 0.8323, -1.357], ["Se", 0.6645, 0.8323, -1.357], ["Se", 0.3355, 0.1677, 1.357], ["Se", 0.8323, 0.1677, 1.357], ["Se", 0.8323, 0.6645, 1.357], ["Se", 0.3333, 0.6667, 1.369]], "relaxed_in": "r²SCAN+rVV10"}, "bulk_crystal": {"cell": {"a": 10.162, "b": 6.978, "c": 7.87, "beta": 129.92}, "sites": [["Ni", "2a", 0, 0, 0], ["Co", "2b", 0, 0.5, 0], ["Co", "4f", 0.25, 0.25, 0.5], ["Se", "4i", 0.0476, 0, 0.3382], ["Se", "4i", 0.4543, 0, 0.6647], ["Se", "8j", 0.2039, 0.2523, 0.1669]], "relaxed_in": "r²SCAN+rVV10", "starting_structure": "a calculated one from the Alexandria database"}}, "values": {"exfoliation_energy_meV_per_Å2": 36.3, "exfoliation_energy_meV_per_atom": 128, "exfoliation_energy_without_relaxing_the_layer_meV_per_Å2": 47.9, "exfoliation_energy_from_a_better_stacking_meV_per_Å2": 36.8, "layer_band_gap_eV": 0.0, "layer_states_at_fermi_level_per_eV_per_atom": 0.56, "layer_work_function_eV": 5.68, "layer_magnetic_order": "none", "layer_thickness_between_outermost_nuclei_Å": 2.74, "layer_strain_when_freed_percent": {"least": -4.3, "greatest": -4.2}, "layer_spacing_in_the_crystal_Å": 5.08, "shortest_contact_between_layers_Å": 3.25}, "ground_state": {"method": "r²SCAN+rVV10", "program": "dft", "energy_above_hull_meV_per_atom": 33, "magnetic_order": "none"}, "notes_on_the_results": {"notes": ["By an estimate from runs of rigid layers, the crystal would gain 0.4 meV/Å² by sliding its layers to another stacking."]}, "run_times": {"this_property": ["r²SCAN+rVV10 single point, 11 runs (12 atoms): from 10 s (64 k-points, cell with vacuum) to 2.0 min (832 k-points) on 16 vCPUs, summing to 7.7 min.", "r²SCAN+rVV10 single point (12 atoms, 81 k-points, cell with vacuum): 22 s on 4 vCPUs (AMD EPYC).", "r²SCAN+rVV10 relaxation in a fixed cell, 5 runs (12 atoms, 64 k-points, cell with vacuum): from 7 s (3 steps) to 13 s (5 steps) on 16 vCPUs (AMD EPYC), summing to 52 s.", "r²SCAN+rVV10 single point with band energies (12 atoms, 81 k-points, bands at 57 k-points, cell with vacuum): 19 s on 16 vCPUs (AMD EPYC).", "Together these used 2.4 vCPU-hours."]}}